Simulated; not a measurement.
{"formula": "La4NiCu3", "space_group": "Pmm2", "property": "Bader charges", "method": {"name": "r²SCAN, with Bader's analysis of the density", "program": "our DFT code", "known_error": "In our tests on over 100 crystals, our DFT code's and VASP's mean charges of an element differed by 0.01 e in the median, and by about 0.3 e at most, in perchlorates, where our DFT code's match a calculation with all the electrons."}, "notes": ["A Bader charge is not an oxidation state: in a salt it's usually smaller, and in an alloy it also counts how the atoms share the space.", "Our own script averages the atoms' charges, and gives any maximum of the density on a bond between two like atoms of a non-metal or metalloid to those atoms.", "Electrons between the atoms, as in an electride, count as an atom's unless the density has a maximum there."], "caution": "The crystal's structure or ground state is in some doubt; see the notes after the results.", "values": {"mean_charges_e": {"La": 1.11, "Ni": -1.19, "Cu": -1.08}, "mean_basin_volumes_Å3": {"La": 26.0, "Ni": 22.2, "Cu": 23.0}}, "structure": {"cell": {"a": 3.985, "b": 4.556, "c": 10.759}, "sites": [["La", "1a", 0, 0, 0], ["La", "1b", 0, 0.5, 0.2909], ["La", "1c", 0.5, 0, 0.5214], ["La", "1d", 0.5, 0.5, 0.7907], ["Ni", "1a", 0, 0, 0.7129], ["Cu", "1b", 0, 0.5, 0.5898], ["Cu", "1c", 0.5, 0, 0.2094], ["Cu", "1d", 0.5, 0.5, 0.086]], "relaxed_in": "r²SCAN", "starting_structure": "a calculated one from the Alexandria database"}, "ground_state": {"method": "r²SCAN", "program": "our DFT code", "energy_above_hull_meV_per_atom": 18, "magnetic_order": "ferromagnetic", "kind_of_order_is_decided_in_this_method": false}, "notes_on_the_results": {"notes": ["The remaining notes are on the crystal's structure and ground state.", "Another structure of this formula, one built by analogy with a form of Nd₄NiCu₃, in space group Pm, lies 10 meV per atom below the crystal.", "The magnetic order is undecided, since the lowest states are too close to rank with confidence. DFT often gives a metal weak moments that the real one lacks, so this one's may not be real."]}, "run_times": {"this_property": ["Our DFT code, r²SCAN single point with Bader charges, 2 runs (8 atoms, 432 k-points, spin-polarised): 99 s to 2.8 min each on 16 vCPUs (AMD EPYC)."]}}